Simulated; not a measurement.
{"formula": "BaAu2Ga", "space_group": "Pnma", "property": "Mössbauer parameters", "of": {"nucleus": "197Au"}, "method": {"name": "r²SCAN", "program": "dft", "known_error": "Those of linear gold(I) were 11 to 38% too small, and those of square-planar gold(III) up to 1.9 mm/s off, most of all where the measured one is near zero."}, "notes": ["Spin–orbit coupling is left out, which can move the gradients at and beside Au. In our tests it moved some heavy elements' by next to nothing, and Bi's in Bi₂Se₃ by over half.", "The line was fitted to shifts from −1.47 to +2.45 mm/s, so one outside that range may be further off."], "structure": {"cell": {"a": 8.476, "b": 7.105, "c": 6.468}, "sites": [["Ba", "4c", 0.0219, 0.25, 0.1534], ["Au", "8d", 0.1804, 0.0546, 0.5801], ["Ga", "4c", 0.3601, 0.25, 0.8568]], "relaxed_in": "r²SCAN", "starting_structure": "a guess, made by putting other elements into a known structure and scaling its cell"}, "values": {"sites": {"Au": {"isomer_shift_mm_per_s": null, "quadrupole_splitting_mm_per_s": -3.6, "Vzz_1e21_V_per_m2": -31.5, "asymmetry": 0.7, "Vzz_axis": "towards a neighbouring Ga"}}}, "ground_state": {"method": "r²SCAN", "program": "dft", "energy_above_hull_meV_per_atom": 66, "magnetic_order": "none"}, "notes_on_the_results": {"notes": ["The parameters are for atoms at rest. Velocities are for the γ ray of 77.3 keV. The splitting has the sign of eQVzz, for the ground level's tabulated quadrupole moment Q of +547 mb (Stone, IAEA, INDC(NDS)-0833, 2021).", "At Au the isomer shift comes out as +4.75 mm/s.", "By Löwdin's projections in the DFT code, Au's d orbitals hold 9.65 electrons, and dxy + dx²−y² − (dxz + dyz)/2 − dz² is +0.06, with z along the axis of Vzz. These counts move charge from anions to cations, so they compare only between sites with like neighbours, and to about 0.03 electron. A positive imbalance makes Vzz more positive, but uneven p orbitals, which aren't counted, often outweigh it.", "The isomer shift is against a source in Pt, from the density at the nucleus by a straight line that is fitted to the measured shifts of 12 sites. It misses those by nearly a fifth of their range, so the shift isn't given as a value."]}, "run_times": {"this_property": ["r²SCAN single point with electric field gradients (16 atoms, 480 k-points): 3.9 min on 4 vCPUs (Intel Xeon).", "r²SCAN single point with electric field gradients on a coarser k-mesh as a check (16 atoms, 240 k-points): 66 s on 4 vCPUs (Intel Xeon).", "r²SCAN single point (16 atoms, 240 k-points): 35 s on 16 vCPUs (Intel Xeon).", "Together these used 29 vCPU-minutes."]}}